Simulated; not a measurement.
{"material": "amorphous Ge₀.₉Zr₀.₁O₂ on 4H-SiC", "family": "amorphous insulators on GaN and silicon carbide", "design": {"channel": "4H-SiC", "host": "Ge", "guest": "Zr", "share": 0.1, "nitrogen": 0}, "what": "one periodic stack of amorphous Ge₀.₉Zr₀.₁O₂ and 4H-SiC(0001), with two interfaces", "formula": "Zr3C120Ge32H24O82Si120", "method": "Quenched from the melt with the learned potential PET-MAD, and partly relaxed in r²SCAN with the channel's inner planes held. The barriers use this stack's line-up, HSE06 edges for the channel, and dielectric-dependent PBE0 edges for the vibrating glass. The channel is two mirrored halves, whose backs are capped with hydrogen and face each other across a gap.", "check_against_measurements": {"summary": "Barriers for holes were compared with 18 photoemission values from three groups, mostly of simple oxides on GaN. A change of insulator within one group's values was 0.63 eV off, against 1.03 eV for predicting no change, but among the metal oxides alone it was hardly better than predicting no change. Barriers for electrons failed the same check (1.6 eV off, no better than no change), and oxynitrides, the interface's own dipole and the other properties are unchecked.", "properties": {"barrier for holes": {"bar": "missed, with an error in a change of 0.63 eV, where 0.5 was allowed and predicting no change gives 1.03", "least_change_taken_as_resolved": "0.65 eV"}}, "failed": {"barrier for electrons": "an error in a change of 1.63 eV, against a bar of 0.50 and 1.60 for predicting no change"}}, "known_limit": "Against 12 measured cases on GaN and SiC, ten of this method's conduction edges were within about 0.8 eV, as often high as low. MgO's was about 3 eV too low, and that of an oxide of Al and Ti 1.5 eV too high. So a change in the barrier for electrons between insulators was no better than predicting none.", "caveats": ["By our own rule, a cell is partly crystallised if its cations' strongest Bragg peak is over half a perfect crystal's. Glassy ones have 0.15 to 0.4 of it, and some lie between.", "The hybrid's gaps of these glasses can miss those of real films by about 2 eV either way. Silica's is 9.9 eV against a measured 8.9 (Afanas'ev and Stesmans, 2000), and MgO's barriers on GaN are 2.3 eV for holes and 0.1 for electrons, against a measured 1.2 and 2.8 (Supardan and colleagues, 2019)."], "quench_ps": 13.8, "partly_crystallised": false, "strongest_bragg_peak_of_the_cations": 0.241, "barriers_ev": {"electrons": 0.302, "holes": 3.087}, "r2scan_gap_at_one_k_point_ev": 2.218, "largest_force_left_ev_angstrom": 0.114, "structure_from_learned_potential": {"lattice_angstrom": [[9.228, 5.328, 0.0], [-9.228, 5.328, 0.0], [0.0, 0.0, 46.351]], "sites_fractional": [["Si", 0.0072, 0.5073, 0.5927], ["Si", 0.1754, 0.8385, 0.5929], ["Si", 0.9999, 0.0045, 0.5934], ["Si", 0.1679, 0.3449, 0.5933], ["Si", 0.3349, 0.6713, 0.5908], ["Si", 0.3316, 0.1697, 0.5895], ["Si", 0.501, 0.5051, 0.5882], ["Si", 0.6634, 0.8351, 0.5903], ["Si", 0.498, 0.0027, 0.5916], ["Si", 0.6655, 0.3366, 0.591], ["Si", 0.8309, 0.6721, 0.5933], ["Si", 0.8321, 0.178, 0.5918], ["C", 0.1692, 0.6709, 0.5773], ["C", 0.3344, 0.0049, 0.577], ["C", 0.1644, 0.1725, 0.579], ["C", 0.3344, 0.5051, 0.5772], ["C", 0.4992, 0.8372, 0.5773], ["C", 0.5004, 0.337, 0.5764], ["C", 0.6686, 0.6713, 0.5767], ["C", 0.8328, 0.006, 0.5795], ["C", 0.6639, 0.1698, 0.5777], ["C", 0.8356, 0.5052, 0.58], ["C", 0.0022, 0.8367, 0.5802], ["C", 0.0009, 0.3388, 0.5779], ["Si", 0.1669, 0.6673, 0.5371], ["Si", 0.3333, 0.0004, 0.5369], ["Si", 0.1655, 0.1676, 0.5376], ["Si", 0.3328, 0.5007, 0.5367], ["Si", 0.4994, 0.8338, 0.5368], ["Si", 0.5002, 0.3335, 0.5363], ["Si", 0.6674, 0.6676, 0.5365], ["Si", 0.8336, 0.0015, 0.5377], ["Si", 0.6659, 0.167, 0.537], ["Si", 0.8342, 0.5013, 0.5379], ["Si", 0.0006, 0.8338, 0.5382], ["Si", 0.0004, 0.3343, 0.5374], ["C", 0.1667, 0.5, 0.5234], ["C", 0.3333, 0.8333, 0.5234], ["C", 0.1667, 1.0, 0.5234], ["C", 0.3333, 0.3333, 0.5234], ["C", 0.5, 0.6667, 0.5234], ["C", 0.5, 0.1667, 0.5234], ["C", 0.6667, 0.5, 0.5234], ["C", 0.8333, 0.8333, 0.5234], ["C", 0.6667, 1.0, 0.5234], ["C", 0.8333, 0.3333, 0.5234], ["C", 0.0, 0.6667, 0.5234], ["C", 0.0, 0.1667, 0.5234], ["Si", 0.1667, 0.5, 0.4826], ["Si", 0.3333, 0.8333, 0.4826], ["Si", 0.1667, 1.0, 0.4826], ["Si", 0.3333, 0.3333, 0.4826], ["Si", 0.5, 0.6667, 0.4826], ["Si", 0.5, 0.1667, 0.4826], ["Si", 0.6667, 0.5, 0.4826], ["Si", 0.8333, 0.8333, 0.4826], ["Si", 0.6667, 1.0, 0.4826], ["Si", 0.8333, 0.3333, 0.4826], ["Si", 0.0, 0.6667, 0.4826], ["Si", 0.0, 0.1667, 0.4826], ["C", 0.1667, 0.6667, 0.469], ["C", 0.3333, 0.0, 0.469], ["C", 0.1667, 0.1667, 0.469], ["C", 0.3333, 0.5, 0.469], ["C", 0.5, 0.8333, 0.469], ["C", 0.5, 0.3333, 0.469], ["C", 0.6667, 0.6667, 0.469], ["C", 0.8333, 0.0, 0.469], ["C", 0.6667, 0.1667, 0.469], ["C", 0.8333, 0.5, 0.469], ["C", 0.0, 0.8333, 0.469], ["C", 0.0, 0.3333, 0.469], ["Si", 0.1667, 0.6667, 0.4283], ["Si", 0.3333, 0.0, 0.4283], ["Si", 0.1667, 0.1667, 0.4283], ["Si", 0.3333, 0.5, 0.4283], ["Si", 0.5, 0.8333, 0.4283], ["Si", 0.5, 0.3333, 0.4283], ["Si", 0.6667, 0.6667, 0.4283], ["Si", 0.8333, 0.0, 0.4283], ["Si", 0.6667, 0.1667, 0.4283], ["Si", 0.8333, 0.5, 0.4283], ["Si", 0.0, 0.8333, 0.4283], ["Si", 0.0, 0.3333, 0.4283], ["C", 1.0, 0.5, 0.4148], ["C", 0.1667, 0.8333, 0.4148], ["C", 0.0, 0.0, 0.4148], ["C", 0.1667, 0.3333, 0.4148], ["C", 0.3333, 0.6667, 0.4148], ["C", 0.3333, 0.1667, 0.4148], ["C", 0.5, 0.5, 0.4148], ["C", 0.6667, 0.8333, 0.4148], ["C", 0.5, 1.0, 0.4148], ["C", 0.6667, 0.3333, 0.4148], ["C", 0.8333, 0.6667, 0.4148], ["C", 0.8333, 0.1667, 0.4148], ["Si", 1.0, 0.5, 0.3739], ["Si", 0.1667, 0.8333, 0.3739], ["Si", 0.0, 0.0, 0.3739], ["Si", 0.1667, 0.3333, 0.3739], ["Si", 0.3333, 0.6667, 0.3739], ["Si", 0.3333, 0.1667, 0.3739], ["Si", 0.5, 0.5, 0.3739], ["Si", 0.6667, 0.8333, 0.3739], ["Si", 0.5, 1.0, 0.3739], ["Si", 0.6667, 0.3333, 0.3739], ["Si", 0.8333, 0.6667, 0.3739], ["Si", 0.8333, 0.1667, 0.3739], ["C", 0.1667, 0.6667, 0.3603], ["C", 0.3333, 0.0, 0.3603], ["C", 0.1667, 0.1667, 0.3603], ["C", 0.3333, 0.5, 0.3603], ["C", 0.5, 0.8333, 0.3603], ["C", 0.5, 0.3333, 0.3603], ["C", 0.6667, 0.6667, 0.3603], ["C", 0.8333, 0.0, 0.3603], ["C", 0.6667, 0.1667, 0.3603], ["C", 0.8333, 0.5, 0.3603], ["C", 0.0, 0.8333, 0.3603], ["C", 0.0, 0.3333, 0.3603], ["H", 0.1667, 0.6667, 0.3373], ["H", 0.3333, 0.0, 0.3373], ["H", 0.1667, 0.1667, 0.3373], ["H", 0.3333, 0.5, 0.3373], ["H", 0.5, 0.8333, 0.3373], ["H", 0.5, 0.3333, 0.3373], ["H", 0.6667, 0.6667, 0.3373], ["H", 0.8333, 0.0, 0.3373], ["H", 0.6667, 0.1667, 0.3373], ["H", 0.8333, 0.5, 0.3373], ["H", 0.0, 0.8333, 0.3373], ["H", 0.0, 0.3333, 0.3373], ["Si", 0.0009, 0.5003, 0.0012], ["Si", 0.1691, 0.8314, 0.999], ["Si", 0.998, 0.0004, 0.9994], ["Si", 0.1666, 0.3345, 0.0002], ["Si", 0.3384, 0.6679, 0.9994], ["Si", 0.3302, 0.1617, 0.001], ["Si", 0.5004, 0.498, 0.0004], ["Si", 0.6722, 0.8381, 0.9998], ["Si", 0.5057, 0.0028, 0.0003], ["Si", 0.6621, 0.3324, 0.9997], ["Si", 0.8342, 0.6664, 0.0002], ["Si", 0.8363, 0.1707, 0.0012], ["C", 0.1696, 0.6667, 0.0132], ["C", 0.3349, 0.9976, 0.0134], ["C", 0.1651, 0.1662, 0.0131], ["C", 0.3345, 0.5001, 0.0132], ["C", 0.5034, 0.8346, 0.0132], ["C", 0.4972, 0.3307, 0.0141], ["C", 0.6673, 0.6678, 0.0132], ["C", 0.8351, 0.003, 0.0142], ["C", 0.669, 0.1701, 0.0137], ["C", 0.8319, 0.4988, 0.0133], ["C", 0.0024, 0.8345, 0.0127], ["C", 0.0021, 0.3351, 0.0148], ["Si", 0.1674, 0.6669, 0.0541], ["Si", 0.3334, 0.9992, 0.0542], ["Si", 0.1661, 0.1666, 0.0541], ["Si", 0.3334, 0.5, 0.0541], ["Si", 0.5005, 0.8334, 0.0541], ["Si", 0.4995, 0.3329, 0.0545], ["Si", 0.6667, 0.667, 0.0541], ["Si", 0.8337, 0.0004, 0.0545], ["Si", 0.667, 0.1675, 0.0544], ["Si", 0.8328, 0.4995, 0.0542], ["Si", 0.0007, 0.8337, 0.0538], ["Si", 0.0004, 0.3336, 0.0549], ["C", 0.1667, 0.5, 0.0678], ["C", 0.3333, 0.8333, 0.0678], ["C", 0.1667, 1.0, 0.0678], ["C", 0.3333, 0.3333, 0.0678], ["C", 0.5, 0.6667, 0.0678], ["C", 0.5, 0.1667, 0.0678], ["C", 0.6667, 0.5, 0.0678], ["C", 0.8333, 0.8333, 0.0678], ["C", 0.6667, 1.0, 0.0678], ["C", 0.8333, 0.3333, 0.0678], ["C", 0.0, 0.6667, 0.0678], ["C", 0.0, 0.1667, 0.0678], ["Si", 0.1667, 0.5, 0.1086], ["Si", 0.3333, 0.8333, 0.1086], ["Si", 0.1667, 1.0, 0.1086], ["Si", 0.3333, 0.3333, 0.1086], ["Si", 0.5, 0.6667, 0.1086], ["Si", 0.5, 0.1667, 0.1086], ["Si", 0.6667, 0.5, 0.1086], ["Si", 0.8333, 0.8333, 0.1086], ["Si", 0.6667, 1.0, 0.1086], ["Si", 0.8333, 0.3333, 0.1086], ["Si", 0.0, 0.6667, 0.1086], ["Si", 0.0, 0.1667, 0.1086], ["C", 0.1667, 0.6667, 0.1222], ["C", 0.3333, 0.0, 0.1222], ["C", 0.1667, 0.1667, 0.1222], ["C", 0.3333, 0.5, 0.1222], ["C", 0.5, 0.8333, 0.1222], ["C", 0.5, 0.3333, 0.1222], ["C", 0.6667, 0.6667, 0.1222], ["C", 0.8333, 0.0, 0.1222], ["C", 0.6667, 0.1667, 0.1222], ["C", 0.8333, 0.5, 0.1222], ["C", 0.0, 0.8333, 0.1222], ["C", 0.0, 0.3333, 0.1222], ["Si", 0.1667, 0.6667, 0.163], ["Si", 0.3333, 0.0, 0.163], ["Si", 0.1667, 0.1667, 0.163], ["Si", 0.3333, 0.5, 0.163], ["Si", 0.5, 0.8333, 0.163], ["Si", 0.5, 0.3333, 0.163], ["Si", 0.6667, 0.6667, 0.163], ["Si", 0.8333, 0.0, 0.163], ["Si", 0.6667, 0.1667, 0.163], ["Si", 0.8333, 0.5, 0.163], ["Si", 0.0, 0.8333, 0.163], ["Si", 0.0, 0.3333, 0.163], ["C", 1.0, 0.5, 0.1764], ["C", 0.1667, 0.8333, 0.1764], ["C", 0.0, 0.0, 0.1764], ["C", 0.1667, 0.3333, 0.1764], ["C", 0.3333, 0.6667, 0.1764], ["C", 0.3333, 0.1667, 0.1764], ["C", 0.5, 0.5, 0.1764], ["C", 0.6667, 0.8333, 0.1764], ["C", 0.5, 1.0, 0.1764], ["C", 0.6667, 0.3333, 0.1764], ["C", 0.8333, 0.6667, 0.1764], ["C", 0.8333, 0.1667, 0.1764], ["Si", 1.0, 0.5, 0.2173], ["Si", 0.1667, 0.8333, 0.2173], ["Si", 0.0, 0.0, 0.2173], ["Si", 0.1667, 0.3333, 0.2173], ["Si", 0.3333, 0.6667, 0.2173], ["Si", 0.3333, 0.1667, 0.2173], ["Si", 0.5, 0.5, 0.2173], ["Si", 0.6667, 0.8333, 0.2173], ["Si", 0.5, 1.0, 0.2173], ["Si", 0.6667, 0.3333, 0.2173], ["Si", 0.8333, 0.6667, 0.2173], ["Si", 0.8333, 0.1667, 0.2173], ["C", 0.1667, 0.6667, 0.2309], ["C", 0.3333, 0.0, 0.2309], ["C", 0.1667, 0.1667, 0.2309], ["C", 0.3333, 0.5, 0.2309], ["C", 0.5, 0.8333, 0.2309], ["C", 0.5, 0.3333, 0.2309], ["C", 0.6667, 0.6667, 0.2309], ["C", 0.8333, 0.0, 0.2309], ["C", 0.6667, 0.1667, 0.2309], ["C", 0.8333, 0.5, 0.2309], ["C", 0.0, 0.8333, 0.2309], ["C", 0.0, 0.3333, 0.2309], ["H", 0.1667, 0.6667, 0.254], ["H", 0.3333, 0.0, 0.254], ["H", 0.1667, 0.1667, 0.254], ["H", 0.3333, 0.5, 0.254], ["H", 0.5, 0.8333, 0.254], ["H", 0.5, 0.3333, 0.254], ["H", 0.6667, 0.6667, 0.254], ["H", 0.8333, 0.0, 0.254], ["H", 0.6667, 0.1667, 0.254], ["H", 0.8333, 0.5, 0.254], ["H", 0.0, 0.8333, 0.254], ["H", 0.0, 0.3333, 0.254], ["O", 0.8264, 0.2132, 0.6259], ["Ge", 0.4443, 0.0705, 0.8314], ["O", 0.5192, 0.3699, 0.8032], ["O", 0.4296, 0.178, 0.7237], ["O", 0.993, 0.3553, 0.9131], ["O", 0.1387, 0.9563, 0.9178], ["O", 0.6467, 0.3357, 0.627], ["Ge", 0.5536, 0.0254, 0.9286], ["O", 0.5599, 0.601, 0.6746], ["Ge", 0.3607, 0.8559, 0.6502], ["O", 0.6435, 0.8136, 0.6252], ["O", 0.987, 0.0003, 0.964], ["Ge", 0.0018, 0.3416, 0.95], ["O", 0.8293, 0.1176, 0.6766], ["O", 0.352, 0.6684, 0.9645], ["O", 0.6823, 0.9363, 0.8239], ["O", 0.6885, 0.177, 0.9115], ["Ge", 0.8375, 0.9372, 0.9399], ["O", 0.9735, 0.2672, 0.7264], ["Ge", 0.246, 0.4977, 0.8287], ["O", 0.3407, 0.1853, 0.6249], ["O", 0.0291, 0.623, 0.7212], ["O", 0.7696, 0.529, 0.7741], ["Ge", 0.8406, 0.9571, 0.8071], ["O", 0.5546, 0.7277, 0.8644], ["Ge", 0.2533, 0.1483, 0.7351], ["O", 0.5256, 0.0152, 0.9657], ["O", 0.3351, 0.98, 0.6769], ["O", 0.3353, 0.6743, 0.627], ["O", 0.4101, 0.2794, 0.9176], ["O", 0.6275, 0.1773, 0.6808], ["Ge", 0.3952, 0.7011, 0.928], ["O", 0.764, 0.35, 0.7333], ["O", 0.1528, 0.3374, 0.9646], ["O", 0.3293, 0.1883, 0.7709], ["O", 0.3111, 0.1302, 0.8333], ["O", 0.8104, 0.7985, 0.9166], ["O", 0.4607, 0.3114, 0.6752], ["O", 0.8994, 0.4113, 0.6761], ["O", 0.9074, 0.836, 0.8076], ["O", 0.6803, 0.4983, 0.9162], ["Ge", 0.8703, 0.4866, 0.7075], ["Ge", 0.788, 0.2419, 0.6608], ["O", 0.6403, 0.3268, 0.9643], ["O", 0.9808, 0.1205, 0.8212], ["O", 0.3615, 0.679, 0.8193], ["Zr", 0.8039, 0.184, 0.7516], ["O", 0.0635, 0.4415, 0.8263], ["Ge", 0.685, 0.7106, 0.6483], ["O", 0.5035, 0.4277, 0.8652], ["O", 0.1783, 0.8259, 0.964], ["O", 0.8504, 0.1849, 0.9656], ["O", 0.0284, 0.5197, 0.6276], ["O", 0.2101, 0.8479, 0.6267], ["Ge", 0.7718, 0.6576, 0.7973], ["Ge", 0.3251, 0.2502, 0.8057], ["O", 0.0918, 0.1378, 0.6821], ["O", 0.2373, 0.2981, 0.7268], ["Ge", 0.4896, 0.3402, 0.6388], ["Ge", 0.5103, 0.8191, 0.8383], ["O", 0.4977, 0.9943, 0.6267], ["Ge", 0.9315, 0.2567, 0.8253], ["O", 0.3204, 0.151, 0.9661], ["O", 0.9952, 0.0058, 0.6284], ["O", 0.6024, 0.2391, 0.8418], ["O", 0.8138, 0.9902, 0.7702], ["O", 0.5115, 0.8586, 0.6746], ["O", 0.178, 0.3798, 0.6276], ["Ge", 0.6054, 0.4057, 0.8383], ["O", 0.8483, 0.2177, 0.8598], ["Zr", 0.595, 0.3451, 0.7589], ["O", 0.2581, 0.367, 0.8069], ["Zr", 0.1618, 0.8214, 0.7062], ["O", 0.0009, 0.491, 0.9657], ["O", 0.7531, 0.5762, 0.8322], ["O", 0.0356, 0.8462, 0.6764], ["O", 0.5507, 0.8665, 0.9188], ["O", 0.6897, 0.8556, 0.9647], ["O", 0.2237, 0.7042, 0.6714], ["Ge", 0.6826, 0.9523, 0.6885], ["O", 0.8771, 0.0655, 0.9129], ["O", 0.6851, 0.9904, 0.7261], ["O", 0.5878, 0.1378, 0.7628], ["O", 0.177, 0.4461, 0.6821], ["O", 0.5088, 0.5019, 0.6243], ["Ge", 0.6289, 0.5864, 0.7083], ["O", 0.3846, 0.9679, 0.7997], ["Ge", 0.6535, 0.829, 0.7558], ["Ge", 0.1066, 0.2863, 0.7016], ["O", 0.1244, 0.9755, 0.728], ["O", 0.7704, 0.5656, 0.6954], ["O", 0.2485, 0.7106, 0.9132], ["O", 0.3167, 0.8856, 0.7376], ["O", 0.5019, 0.8302, 0.769], ["Ge", 0.1757, 0.5324, 0.6493], ["O", 0.675, 0.7535, 0.7241], ["O", 0.4598, 0.9427, 0.8534], ["O", 0.9852, 0.6612, 0.9151], ["O", 0.2716, 0.4711, 0.8648], ["O", 0.646, 0.7059, 0.7842], ["Ge", 0.3021, 0.1024, 0.9297], ["O", 0.5374, 0.458, 0.7346], ["O", 0.5007, 0.4896, 0.9652], ["O", 0.8423, 0.246, 0.7932], ["O", 0.4272, 0.5663, 0.9144], ["O", 0.8081, 0.6758, 0.6289], ["Ge", 0.4596, 0.1545, 0.6875], ["Ge", 0.4498, 0.5501, 0.8772], ["Ge", 0.4417, 0.9548, 0.7646], ["O", 0.7924, 0.8662, 0.6733], ["Ge", 0.8508, 0.1987, 0.8966], ["O", 0.3894, 0.0078, 0.9178], ["Ge", 0.8312, 0.6559, 0.9278], ["Ge", 0.1564, 0.7976, 0.9262], ["O", 0.834, 0.6628, 0.9655], ["Ge", 0.9911, 0.9712, 0.6654], ["Ge", 0.55, 0.3928, 0.9416]]}, "structure_after_r2scan": {"lattice_angstrom": [[9.228, 5.328, 0.0], [-9.228, 5.328, 0.0], [0.0, 0.0, 46.351]], "sites_fractional": [["Si", 0.0049, 0.5026, 0.5924], ["Si", 0.1734, 0.834, 0.5925], ["Si", 0.9978, 0.9992, 0.5933], ["Si", 0.1661, 0.3398, 0.5927], ["Si", 0.3332, 0.6671, 0.5903], ["Si", 0.3297, 0.1656, 0.5894], ["Si", 0.5001, 0.5015, 0.5881], ["Si", 0.6616, 0.8304, 0.5904], ["Si", 0.497, 0.9983, 0.5915], ["Si", 0.6647, 0.3324, 0.5908], ["Si", 0.8298, 0.6675, 0.5929], ["Si", 0.8311, 0.173, 0.5912], ["C", 0.1673, 0.6669, 0.5771], ["C", 0.3333, 0.0015, 0.5771], ["C", 0.1625, 0.1681, 0.579], ["C", 0.3337, 0.5013, 0.5773], ["C", 0.4983, 0.8336, 0.5772], ["C", 0.4992, 0.3337, 0.5766], ["C", 0.6673, 0.6676, 0.5766], ["C", 0.8312, 0.0016, 0.5795], ["C", 0.663, 0.1661, 0.5776], ["C", 0.8341, 0.5013, 0.5799], ["C", 0.0008, 0.8328, 0.58], ["C", 0.9997, 0.3349, 0.5776], ["Si", 0.1666, 0.6665, 0.537], ["Si", 0.3333, 0.9999, 0.5369], ["Si", 0.165, 0.1667, 0.5376], ["Si", 0.3329, 0.5001, 0.5367], ["Si", 0.4993, 0.8332, 0.5368], ["Si", 0.5, 0.333, 0.5363], ["Si", 0.6672, 0.6669, 0.5365], ["Si", 0.8332, 0.0005, 0.5377], ["Si", 0.6655, 0.1662, 0.537], ["Si", 0.834, 0.5005, 0.5378], ["Si", 0.0003, 0.8329, 0.5381], ["Si", 0.0002, 0.3336, 0.5372], ["C", 0.1667, 0.5, 0.5234], ["C", 0.3333, 0.8333, 0.5234], ["C", 0.1667, 1.0, 0.5234], ["C", 0.3333, 0.3333, 0.5234], ["C", 0.5, 0.6667, 0.5234], ["C", 0.5, 0.1667, 0.5234], ["C", 0.6667, 0.5, 0.5234], ["C", 0.8333, 0.8333, 0.5234], ["C", 0.6667, 1.0, 0.5234], ["C", 0.8333, 0.3333, 0.5234], ["C", 0.0, 0.6667, 0.5234], ["C", 0.0, 0.1667, 0.5234], ["Si", 0.1667, 0.5, 0.4826], ["Si", 0.3333, 0.8333, 0.4826], ["Si", 0.1667, 1.0, 0.4826], ["Si", 0.3333, 0.3333, 0.4826], ["Si", 0.5, 0.6667, 0.4826], ["Si", 0.5, 0.1667, 0.4826], ["Si", 0.6667, 0.5, 0.4826], ["Si", 0.8333, 0.8333, 0.4826], ["Si", 0.6667, 1.0, 0.4826], ["Si", 0.8333, 0.3333, 0.4826], ["Si", 0.0, 0.6667, 0.4826], ["Si", 0.0, 0.1667, 0.4826], ["C", 0.1667, 0.6667, 0.469], ["C", 0.3333, 0.0, 0.469], ["C", 0.1667, 0.1667, 0.469], ["C", 0.3333, 0.5, 0.469], ["C", 0.5, 0.8333, 0.469], ["C", 0.5, 0.3333, 0.469], ["C", 0.6667, 0.6667, 0.469], ["C", 0.8333, 0.0, 0.469], ["C", 0.6667, 0.1667, 0.469], ["C", 0.8333, 0.5, 0.469], ["C", 0.0, 0.8333, 0.469], ["C", 0.0, 0.3333, 0.469], ["Si", 0.1667, 0.6667, 0.4283], ["Si", 0.3333, 0.0, 0.4283], ["Si", 0.1667, 0.1667, 0.4283], ["Si", 0.3333, 0.5, 0.4283], ["Si", 0.5, 0.8333, 0.4283], ["Si", 0.5, 0.3333, 0.4283], ["Si", 0.6667, 0.6667, 0.4283], ["Si", 0.8333, 0.0, 0.4283], ["Si", 0.6667, 0.1667, 0.4283], ["Si", 0.8333, 0.5, 0.4283], ["Si", 0.0, 0.8333, 0.4283], ["Si", 0.0, 0.3333, 0.4283], ["C", 1.0, 0.5, 0.4148], ["C", 0.1667, 0.8333, 0.4148], ["C", 0.0, 0.0, 0.4148], ["C", 0.1667, 0.3333, 0.4148], ["C", 0.3333, 0.6667, 0.4148], ["C", 0.3333, 0.1667, 0.4148], ["C", 0.5, 0.5, 0.4148], ["C", 0.6667, 0.8333, 0.4148], ["C", 0.5, 1.0, 0.4148], ["C", 0.6667, 0.3333, 0.4148], ["C", 0.8333, 0.6667, 0.4148], ["C", 0.8333, 0.1667, 0.4148], ["Si", 1.0, 0.5, 0.3739], ["Si", 0.1667, 0.8333, 0.3739], ["Si", 0.0, 0.0, 0.3739], ["Si", 0.1667, 0.3333, 0.3739], ["Si", 0.3333, 0.6667, 0.3739], ["Si", 0.3333, 0.1667, 0.3739], ["Si", 0.5, 0.5, 0.3739], ["Si", 0.6667, 0.8333, 0.3739], ["Si", 0.5, 1.0, 0.3739], ["Si", 0.6667, 0.3333, 0.3739], ["Si", 0.8333, 0.6667, 0.3739], ["Si", 0.8333, 0.1667, 0.3739], ["C", 0.1667, 0.6667, 0.3603], ["C", 0.3333, 0.0, 0.3603], ["C", 0.1667, 0.1667, 0.3603], ["C", 0.3333, 0.5, 0.3603], ["C", 0.5, 0.8333, 0.3603], ["C", 0.5, 0.3333, 0.3603], ["C", 0.6667, 0.6667, 0.3603], ["C", 0.8333, 0.0, 0.3603], ["C", 0.6667, 0.1667, 0.3603], ["C", 0.8333, 0.5, 0.3603], ["C", 0.0, 0.8333, 0.3603], ["C", 0.0, 0.3333, 0.3603], ["H", 0.1667, 0.6667, 0.3373], ["H", 0.3333, 0.0, 0.3373], ["H", 0.1667, 0.1667, 0.3373], ["H", 0.3333, 0.5, 0.3373], ["H", 0.5, 0.8333, 0.3373], ["H", 0.5, 0.3333, 0.3373], ["H", 0.6667, 0.6667, 0.3373], ["H", 0.8333, 0.0, 0.3373], ["H", 0.6667, 0.1667, 0.3373], ["H", 0.8333, 0.5, 0.3373], ["H", 0.0, 0.8333, 0.3373], ["H", 0.0, 0.3333, 0.3373], ["Si", 0.0001, 0.4985, 0.0008], ["Si", 0.1679, 0.8292, 0.9992], ["Si", 0.9976, 0.9982, 0.9993], ["Si", 0.1666, 0.333, 0.0001], ["Si", 0.3375, 0.6662, 0.9992], ["Si", 0.33, 0.1598, 0.0008], ["Si", 0.4993, 0.4967, 0.0005], ["Si", 0.6713, 0.8363, 0.9997], ["Si", 0.5042, 0.0004, 0.0], ["Si", 0.661, 0.3305, 0.9994], ["Si", 0.8331, 0.6643, 0.0002], ["Si", 0.8355, 0.1684, 0.001], ["C", 0.1687, 0.6648, 0.013], ["C", 0.3341, 0.9958, 0.0133], ["C", 0.1652, 0.1646, 0.0128], ["C", 0.3339, 0.4989, 0.0131], ["C", 0.5025, 0.8329, 0.013], ["C", 0.4965, 0.3293, 0.014], ["C", 0.6668, 0.6663, 0.013], ["C", 0.8347, 0.0012, 0.0139], ["C", 0.668, 0.1679, 0.0133], ["C", 0.8314, 0.497, 0.0131], ["C", 0.0014, 0.8325, 0.0126], ["C", 0.0013, 0.3334, 0.0145], ["Si", 0.1673, 0.6664, 0.054], ["Si", 0.3334, 0.9988, 0.0541], ["Si", 0.166, 0.1662, 0.0541], ["Si", 0.3332, 0.4998, 0.0541], ["Si", 0.5004, 0.833, 0.054], ["Si", 0.4993, 0.3325, 0.0544], ["Si", 0.6665, 0.6667, 0.0541], ["Si", 0.8336, 0.0002, 0.0544], ["Si", 0.6669, 0.1672, 0.0542], ["Si", 0.8326, 0.499, 0.0541], ["Si", 0.0004, 0.8333, 0.0539], ["Si", 0.0002, 0.3333, 0.0547], ["C", 0.1667, 0.5, 0.0678], ["C", 0.3333, 0.8333, 0.0678], ["C", 0.1667, 1.0, 0.0678], ["C", 0.3333, 0.3333, 0.0678], ["C", 0.5, 0.6667, 0.0678], ["C", 0.5, 0.1667, 0.0678], ["C", 0.6667, 0.5, 0.0678], ["C", 0.8333, 0.8333, 0.0678], ["C", 0.6667, 1.0, 0.0678], ["C", 0.8333, 0.3333, 0.0678], ["C", 0.0, 0.6667, 0.0678], ["C", 0.0, 0.1667, 0.0678], ["Si", 0.1667, 0.5, 0.1086], ["Si", 0.3333, 0.8333, 0.1086], ["Si", 0.1667, 1.0, 0.1086], ["Si", 0.3333, 0.3333, 0.1086], ["Si", 0.5, 0.6667, 0.1086], ["Si", 0.5, 0.1667, 0.1086], ["Si", 0.6667, 0.5, 0.1086], ["Si", 0.8333, 0.8333, 0.1086], ["Si", 0.6667, 1.0, 0.1086], ["Si", 0.8333, 0.3333, 0.1086], ["Si", 0.0, 0.6667, 0.1086], ["Si", 0.0, 0.1667, 0.1086], ["C", 0.1667, 0.6667, 0.1222], ["C", 0.3333, 0.0, 0.1222], ["C", 0.1667, 0.1667, 0.1222], ["C", 0.3333, 0.5, 0.1222], ["C", 0.5, 0.8333, 0.1222], ["C", 0.5, 0.3333, 0.1222], ["C", 0.6667, 0.6667, 0.1222], ["C", 0.8333, 0.0, 0.1222], ["C", 0.6667, 0.1667, 0.1222], ["C", 0.8333, 0.5, 0.1222], ["C", 0.0, 0.8333, 0.1222], ["C", 0.0, 0.3333, 0.1222], ["Si", 0.1667, 0.6667, 0.163], ["Si", 0.3333, 0.0, 0.163], ["Si", 0.1667, 0.1667, 0.163], ["Si", 0.3333, 0.5, 0.163], ["Si", 0.5, 0.8333, 0.163], ["Si", 0.5, 0.3333, 0.163], ["Si", 0.6667, 0.6667, 0.163], ["Si", 0.8333, 0.0, 0.163], ["Si", 0.6667, 0.1667, 0.163], ["Si", 0.8333, 0.5, 0.163], ["Si", 0.0, 0.8333, 0.163], ["Si", 0.0, 0.3333, 0.163], ["C", 1.0, 0.5, 0.1764], ["C", 0.1667, 0.8333, 0.1764], ["C", 0.0, 0.0, 0.1764], ["C", 0.1667, 0.3333, 0.1764], ["C", 0.3333, 0.6667, 0.1764], ["C", 0.3333, 0.1667, 0.1764], ["C", 0.5, 0.5, 0.1764], ["C", 0.6667, 0.8333, 0.1764], ["C", 0.5, 1.0, 0.1764], ["C", 0.6667, 0.3333, 0.1764], ["C", 0.8333, 0.6667, 0.1764], ["C", 0.8333, 0.1667, 0.1764], ["Si", 1.0, 0.5, 0.2173], ["Si", 0.1667, 0.8333, 0.2173], ["Si", 0.0, 0.0, 0.2173], ["Si", 0.1667, 0.3333, 0.2173], ["Si", 0.3333, 0.6667, 0.2173], ["Si", 0.3333, 0.1667, 0.2173], ["Si", 0.5, 0.5, 0.2173], ["Si", 0.6667, 0.8333, 0.2173], ["Si", 0.5, 1.0, 0.2173], ["Si", 0.6667, 0.3333, 0.2173], ["Si", 0.8333, 0.6667, 0.2173], ["Si", 0.8333, 0.1667, 0.2173], ["C", 0.1667, 0.6667, 0.2309], ["C", 0.3333, 0.0, 0.2309], ["C", 0.1667, 0.1667, 0.2309], ["C", 0.3333, 0.5, 0.2309], ["C", 0.5, 0.8333, 0.2309], ["C", 0.5, 0.3333, 0.2309], ["C", 0.6667, 0.6667, 0.2309], ["C", 0.8333, 0.0, 0.2309], ["C", 0.6667, 0.1667, 0.2309], ["C", 0.8333, 0.5, 0.2309], ["C", 0.0, 0.8333, 0.2309], ["C", 0.0, 0.3333, 0.2309], ["H", 0.1667, 0.6667, 0.254], ["H", 0.3333, 0.0, 0.254], ["H", 0.1667, 0.1667, 0.254], ["H", 0.3333, 0.5, 0.254], ["H", 0.5, 0.8333, 0.254], ["H", 0.5, 0.3333, 0.254], ["H", 0.6667, 0.6667, 0.254], ["H", 0.8333, 0.0, 0.254], ["H", 0.6667, 0.1667, 0.254], ["H", 0.8333, 0.5, 0.254], ["H", 0.0, 0.8333, 0.254], ["H", 0.0, 0.3333, 0.254], ["O", 0.827, 0.2059, 0.6254], ["Ge", 0.4243, 0.036, 0.8297], ["O", 0.5043, 0.3453, 0.8034], ["O", 0.4227, 0.1545, 0.7226], ["O", 0.9957, 0.3473, 0.9129], ["O", 0.1393, 0.947, 0.9175], ["O", 0.6446, 0.3275, 0.6269], ["Ge", 0.5532, 0.0215, 0.9285], ["O", 0.5565, 0.5858, 0.6755], ["Ge", 0.3546, 0.8401, 0.6488], ["O", 0.6394, 0.8031, 0.6253], ["O", 0.9875, 0.9963, 0.9637], ["Ge", 0.0022, 0.3386, 0.9501], ["O", 0.8231, 0.096, 0.6748], ["O", 0.3496, 0.6648, 0.9641], ["O", 0.6624, 0.9081, 0.8229], ["O", 0.6942, 0.1729, 0.9124], ["Ge", 0.8372, 0.9309, 0.9401], ["O", 0.9646, 0.2401, 0.7257], ["Ge", 0.2297, 0.4644, 0.8279], ["O", 0.3383, 0.1811, 0.6248], ["O", 0.0219, 0.6019, 0.7208], ["O", 0.7583, 0.5008, 0.7744], ["Ge", 0.8226, 0.9249, 0.8077], ["O", 0.5381, 0.6961, 0.8627], ["Ge", 0.2473, 0.1264, 0.7337], ["O", 0.5182, 0.0072, 0.9652], ["O", 0.3293, 0.9622, 0.6759], ["O", 0.3324, 0.6673, 0.6266], ["O", 0.3964, 0.2763, 0.9182], ["O", 0.6243, 0.158, 0.6808], ["Ge", 0.3906, 0.6968, 0.9277], ["O", 0.7578, 0.3253, 0.7335], ["O", 0.1533, 0.3353, 0.9644], ["O", 0.3263, 0.1699, 0.7694], ["O", 0.291, 0.0942, 0.8309], ["O", 0.8075, 0.7917, 0.9166], ["O", 0.4607, 0.2966, 0.6751], ["O", 0.8976, 0.3889, 0.6764], ["O", 0.8917, 0.8055, 0.8087], ["O", 0.6681, 0.4905, 0.9163], ["Ge", 0.8646, 0.4615, 0.7076], ["Ge", 0.7831, 0.2234, 0.6602], ["O", 0.6379, 0.324, 0.9639], ["O", 0.9604, 0.0885, 0.8221], ["O", 0.3461, 0.6438, 0.8175], ["Zr", 0.7941, 0.1538, 0.7507], ["O", 0.0486, 0.4117, 0.8252], ["Ge", 0.6727, 0.6897, 0.6472], ["O", 0.488, 0.401, 0.8651], ["O", 0.177, 0.8237, 0.964], ["O", 0.8503, 0.1818, 0.9652], ["O", 0.0244, 0.5106, 0.6274], ["O", 0.207, 0.8389, 0.6264], ["Ge", 0.7581, 0.6264, 0.7981], ["Ge", 0.3119, 0.2219, 0.8045], ["O", 0.0853, 0.1161, 0.682], ["O", 0.2313, 0.2768, 0.7259], ["Ge", 0.4888, 0.3321, 0.6388], ["Ge", 0.4912, 0.7859, 0.8369], ["O", 0.4952, 0.9856, 0.6267], ["Ge", 0.9147, 0.2275, 0.8251], ["O", 0.3258, 0.1492, 0.9657], ["O", 0.9905, 0.9949, 0.6284], ["O", 0.5806, 0.2048, 0.8406], ["O", 0.8031, 0.9607, 0.7705], ["O", 0.5034, 0.8402, 0.6737], ["O", 0.1765, 0.3725, 0.6273], ["Ge", 0.5883, 0.3744, 0.8386], ["O", 0.8381, 0.1994, 0.86], ["Zr", 0.5856, 0.3181, 0.7585], ["O", 0.2349, 0.3298, 0.806], ["Zr", 0.1539, 0.7983, 0.7048], ["O", 0.0002, 0.4884, 0.9652], ["O", 0.7412, 0.5411, 0.8325], ["O", 0.0275, 0.8271, 0.676], ["O", 0.5463, 0.8606, 0.9179], ["O", 0.6882, 0.8536, 0.9643], ["O", 0.2162, 0.6865, 0.6706], ["Ge", 0.6756, 0.9327, 0.6868], ["O", 0.8773, 0.0551, 0.9122], ["O", 0.6809, 0.9611, 0.7248], ["O", 0.5784, 0.1082, 0.7612], ["O", 0.1701, 0.4273, 0.6818], ["O", 0.5112, 0.4978, 0.6248], ["Ge", 0.6279, 0.5633, 0.7082], ["O", 0.3716, 0.9385, 0.7974], ["Ge", 0.6472, 0.799, 0.7556], ["Ge", 0.1003, 0.2663, 0.7009], ["O", 0.1194, 0.9519, 0.7282], ["O", 0.7614, 0.5339, 0.694], ["O", 0.2455, 0.7103, 0.9131], ["O", 0.3111, 0.8573, 0.7354], ["O", 0.4927, 0.8, 0.7671], ["Ge", 0.1686, 0.5175, 0.6489], ["O", 0.6919, 0.7276, 0.7264], ["O", 0.4348, 0.9055, 0.8514], ["O", 0.9749, 0.6496, 0.915], ["O", 0.2559, 0.4378, 0.8639], ["O", 0.6336, 0.6778, 0.7855], ["Ge", 0.3015, 0.0954, 0.9295], ["O", 0.5322, 0.4322, 0.7339], ["O", 0.4983, 0.4887, 0.9651], ["O", 0.8278, 0.2155, 0.7927], ["O", 0.4115, 0.5549, 0.9137], ["O", 0.8059, 0.6676, 0.6286], ["Ge", 0.4556, 0.1361, 0.6863], ["Ge", 0.4326, 0.5226, 0.8774], ["Ge", 0.433, 0.9252, 0.7627], ["O", 0.7834, 0.8449, 0.6731], ["Ge", 0.8523, 0.1903, 0.897], ["O", 0.4013, 0.0204, 0.9152], ["Ge", 0.8213, 0.6455, 0.9281], ["Ge", 0.1439, 0.7843, 0.927], ["O", 0.8333, 0.6604, 0.9654], ["Ge", 0.9813, 0.951, 0.6648], ["Ge", 0.5394, 0.3842, 0.9423]]}, "definitions": "The barrier for holes is the channel's valence edge less the insulator's, and that for electrons is the insulator's conduction edge less the channel's. By our own rule, the glass's valence edge passes over one filled level for every 20 anions, which in oxides usually puts it 0.2 to 0.7 eV under the highest, and with nitrogen can put it further. Its conduction edge passes over up to as many empty levels that are spread over fewer than ten atoms.", "run_times": ["r²SCAN and HSE06 on the channel's crystal (8 atoms): 8 s on 16 vCPUs (Intel Xeon).", "melt, quench and vibrations of the glass with PET-MAD, 6 runs (114 atoms): 2,086 to 2,244 s each on 4 vCPUs (AMD EPYC).", "r²SCAN relaxation of the glass in the DFT code, 6 runs (114 atoms): 181 to 609 s each on 16 vCPUs (AMD EPYC, Intel Xeon).", "levels of the glass in the DFT code, once with HSE06 and twice with dielectric-dependent PBE0, 6 runs (114 atoms): 412 to 1,887 s each on 16 vCPUs (AMD EPYC, Intel Xeon).", "melt and quench of the insulator on the channel with PET-MAD, 10 runs (285 atoms): 617 to 4,055 s each on 16 vCPUs (AMD EPYC, Intel Xeon).", "r²SCAN relaxation of the stack in the DFT code, 10 runs (381 atoms): 232 to 608 s each on 16 vCPUs (Intel Xeon)."]}